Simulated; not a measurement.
{"series": "Ions by the loss of OtBu from Si(OMe)ₙ(OtBu), in the gas", "what_changes": "the number of OMe ligands, n", "about": "These values are gathered from the members' own records, and the series may have further members that aren't given here. A pair of members is compared in the methods that have both. The methods disagree on it if two put it in opposite orders, each by more than any stated margin, and it's otherwise too close to tell if one is within that margin. Signs are counted likewise. A percentage is null where the mean size is within the margin. Agreement between methods doesn't show that they're right.", "quantities": [{"quantity": "the threshold at 0 K of dissociative attachment, with the electron on what is lost, in eV", "methods_and_checks": ["A threshold is the least energy that an electron has to bring for the parts at rest, with no barrier or resonance calculated, and a negative one means that the step gives out energy. Single points in PySCF, in a triple-zeta basis with diffuse functions (quadruple zeta for CCSD(T)), on ωB97X-D3(BJ) structures, with a shared spin–orbit shift and, unless the value is vertical, zero-point energy. A member may never have been made. Each ion has the lowest form that any start reached. Other isomers weren't searched for, and may lie lower. Thresholds of attachment aren't checked against measurements."], "members": [{"member": "e⁻ + Si(OtBu) → Si + OtBu⁻", "ωB97M-V": 2.85, "PBE0-D3(BJ)": 2.81, "r²SCAN-D4": 2.75, "B2GP-PLYP-D3(BJ)": 2.81, "CCSD(T)": 2.74}, {"member": "e⁻ + Si(OMe)2(OtBu) → Si(OMe)2 + OtBu⁻", "ωB97M-V": 0.93, "PBE0-D3(BJ)": 1.21, "r²SCAN-D4": 1.28, "B2GP-PLYP-D3(BJ)": 1.13}, {"member": "e⁻ + Si(OMe)3(OtBu) → Si(OMe)3 + OtBu⁻", "ωB97M-V": 3.71, "PBE0-D3(BJ)": 3.47, "r²SCAN-D4": 3.36, "B2GP-PLYP-D3(BJ)": 3.61}], "agreement": {"margin": 0.05, "all methods": {"on_each_member's_sign": {"agree": 3, "disagree": 0}, "on_each_pair's_order": {"agree": 3, "disagree": 0}}, "PBE0-D3(BJ) against ωB97M-V": {"on_each_member's_sign": {"agree": 3, "disagree": 0}, "on_each_pair's_order": {"agree": 3, "disagree": 0}, "mean_difference": 0.0, "mean_absolute_difference_as_percent_of_the_mean_size": 7.5, "mean_absolute_difference_in_changes_between_members_as_percent_of_their_mean_size": 18.7}, "r²SCAN-D4 against ωB97M-V": {"on_each_member's_sign": {"agree": 3, "disagree": 0}, "on_each_pair's_order": {"agree": 3, "disagree": 0}, "mean_difference": -0.0333, "mean_absolute_difference_as_percent_of_the_mean_size": 10.7, "mean_absolute_difference_in_changes_between_members_as_percent_of_their_mean_size": 25.2}, "B2GP-PLYP-D3(BJ) against ωB97M-V": {"on_each_member's_sign": {"agree": 3, "disagree": 0}, "on_each_pair's_order": {"agree": 3, "disagree": 0}, "mean_difference": 0.02, "mean_absolute_difference_as_percent_of_the_mean_size": 4.5, "mean_absolute_difference_in_changes_between_members_as_percent_of_their_mean_size": 10.8}}}, {"quantity": "the threshold at 0 K of dissociative ionisation, in eV", "methods_and_checks": ["A threshold is the least energy that an electron has to bring for the parts at rest, with no barrier or resonance calculated, and a negative one means that the step gives out energy. Single points in PySCF, in a triple-zeta basis with diffuse functions (quadruple zeta for CCSD(T)), on ωB97X-D3(BJ) structures, with a shared spin–orbit shift and, unless the value is vertical, zero-point energy. A member may never have been made. Each ion has the lowest form that any start reached. Other isomers weren't searched for, and may lie lower. The check that follows covers only the members that are marked as within it. On 16 measured thresholds of dissociative ionisation (of halomethanes, three hydrides and three carbonyls), ωB97M-V is off by a mean of 0.25 eV (2.1%), which passes the limit of 3% that was set beforehand, as do its trends."], "members": [{"member": "e⁻ + Si(OtBu) → Si⁺ + OtBu + 2 e⁻", "ωB97M-V": 12.52, "PBE0-D3(BJ)": 12.67, "r²SCAN-D4": 12.75, "B2GP-PLYP-D3(BJ)": 12.64, "CCSD(T)": 12.74}, {"member": "e⁻ + Si(OMe)2(OtBu) → Si(OMe)2⁺ + OtBu + 2 e⁻", "ωB97M-V": 11.31, "PBE0-D3(BJ)": 11.29, "r²SCAN-D4": 11.26, "B2GP-PLYP-D3(BJ)": 11.38}, {"member": "e⁻ + Si(OMe)3(OtBu) → Si(OMe)3⁺ + OtBu + 2 e⁻", "ωB97M-V": 11.44, "PBE0-D3(BJ)": 11.31, "r²SCAN-D4": 11.29, "B2GP-PLYP-D3(BJ)": 11.42}], "agreement": {"margin": 0.05, "all methods": {"on_each_member's_sign": {"agree": 3, "disagree": 0}, "on_each_pair's_order": {"agree": 2, "disagree": 0, "too_close_to_tell": 1}}, "PBE0-D3(BJ) against ωB97M-V": {"on_each_member's_sign": {"agree": 3, "disagree": 0}, "on_each_pair's_order": {"agree": 2, "disagree": 0, "too_close_to_tell": 1}, "mean_difference": 0.0, "mean_absolute_difference_as_percent_of_the_mean_size": 0.9, "mean_absolute_difference_in_changes_between_members_as_percent_of_their_mean_size": 23.1}, "r²SCAN-D4 against ωB97M-V": {"on_each_member's_sign": {"agree": 3, "disagree": 0}, "on_each_pair's_order": {"agree": 2, "disagree": 0, "too_close_to_tell": 1}, "mean_difference": 0.01, "mean_absolute_difference_as_percent_of_the_mean_size": 1.2, "mean_absolute_difference_in_changes_between_members_as_percent_of_their_mean_size": 31.4}, "B2GP-PLYP-D3(BJ) against ωB97M-V": {"on_each_member's_sign": {"agree": 3, "disagree": 0}, "on_each_pair's_order": {"agree": 2, "disagree": 0, "too_close_to_tell": 1}, "mean_difference": 0.0567, "mean_absolute_difference_as_percent_of_the_mean_size": 0.6, "mean_absolute_difference_in_changes_between_members_as_percent_of_their_mean_size": 11.6}}}, {"quantity": "the threshold at 0 K of dissociative attachment, with the electron on what remains, in eV", "methods_and_checks": ["A threshold is the least energy that an electron has to bring for the parts at rest, with no barrier or resonance calculated, and a negative one means that the step gives out energy. Single points in PySCF, in a triple-zeta basis with diffuse functions (quadruple zeta for CCSD(T)), on ωB97X-D3(BJ) structures, with a shared spin–orbit shift and, unless the value is vertical, zero-point energy. A member may never have been made. Each ion has the lowest form that any start reached. Other isomers weren't searched for, and may lie lower. Thresholds of attachment aren't checked against measurements."], "members": [{"member": "e⁻ + Si(OtBu) → Si⁻ + OtBu", "ωB97M-V": 3.34, "PBE0-D3(BJ)": 3.03, "r²SCAN-D4": 2.93, "B2GP-PLYP-D3(BJ)": 3.39, "CCSD(T)": 3.22}, {"member": "e⁻ + Si(OMe)3(OtBu) → Si(OMe)3⁻ + OtBu", "ωB97M-V": 3.96, "PBE0-D3(BJ)": 3.83, "r²SCAN-D4": 3.85, "B2GP-PLYP-D3(BJ)": 4.15}], "agreement": {"margin": 0.05, "all methods": {"on_each_member's_sign": {"agree": 2, "disagree": 0}, "on_each_pair's_order": {"agree": 1, "disagree": 0}}, "PBE0-D3(BJ) against ωB97M-V": {"on_each_member's_sign": {"agree": 2, "disagree": 0}, "on_each_pair's_order": {"agree": 1, "disagree": 0}, "mean_difference": -0.22, "mean_absolute_difference_as_percent_of_the_mean_size": 6.0, "mean_absolute_difference_in_changes_between_members_as_percent_of_their_mean_size": 29.0}, "r²SCAN-D4 against ωB97M-V": {"on_each_member's_sign": {"agree": 2, "disagree": 0}, "on_each_pair's_order": {"agree": 1, "disagree": 0}, "mean_difference": -0.26, "mean_absolute_difference_as_percent_of_the_mean_size": 7.1, "mean_absolute_difference_in_changes_between_members_as_percent_of_their_mean_size": 48.4}, "B2GP-PLYP-D3(BJ) against ωB97M-V": {"on_each_member's_sign": {"agree": 2, "disagree": 0}, "on_each_pair's_order": {"agree": 1, "disagree": 0}, "mean_difference": 0.12, "mean_absolute_difference_as_percent_of_the_mean_size": 3.3, "mean_absolute_difference_in_changes_between_members_as_percent_of_their_mean_size": 22.6}}}]}